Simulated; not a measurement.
{"formula": "AgCoO2", "space_group": "P6_3/mmc", "property": "self-trapping of a carrier as a small polaron", "of": {"carrier": "electron"}, "method": {"name": "r²SCAN supercell at one k-point, searched from several distortions in PBEsol, with the carrier's self-interaction avoided by taking its energy from an orbital of the distorted, neutral cell and its forces from a run with a twentieth of it, and corrected for the cell's size", "program": "VASP 6.6.1, with our DFT code for the permittivities, and pydefect 0.10.1 for the correction", "known_error": "In 34 cases in oxides and halides, of which only three were free holes, it agreed with measurement on whether a carrier traps itself."}, "notes": ["The remaining notes are on the crystal's structure and ground state.", "r²SCAN puts Cu's and Ag's filled d levels too high, so such a compound's gap is typically 0.8 to 1.5 eV too narrow, and can close."], "structure": {"cell": {"a": 2.859, "c": 12.282}, "sites": [["Ag", "2c", "1/3", "2/3", 0.25], ["Co", "2a", 0, 0, 0], ["O", "4f", "1/3", "2/3", 0.0778]], "relaxed_in": "r²SCAN", "starting_structure": "a calculated one from the Materials Project"}, "values": {"trapping_energy_eV": null}, "ground_state": {"method": "r²SCAN", "program": "our DFT code", "energy_above_hull_meV_per_atom": 0, "magnetic_order": "none"}, "notes_on_the_results": {"notes": ["The supercell has 96 atoms, and its images lie 9.9 Å apart. In that cell, at one mean-value k-point, away from Γ, VASP relaxed three starting distortions with PBEsol, in which none gave a state that counts as trapped, and then the likeliest of them with r²SCAN. In r²SCAN, at that k-point, the undistorted cell's lowest empty orbital is 64% on Co, 20% on Ag and 16% on O, counting only what lies within spheres about the atoms, which would miss much of it if it is s-like. The electron's level is the energy of the lowest empty orbital of the distorted, neutral cell.", "Self-trapping energy: not settled, since an electron can make low-spin Co high-spin, which this method can't follow. In LiCoO₂, it binds one by only 0.3 eV, where HSE06 gives 1.35 (Hoang and Johannes, 2014).", "No starting structure that finished left the electron localised."]}, "run_times": {"this_property": ["Our DFT code, r²SCAN single point (8 atoms, 128 k-points): 3 s on 4 vCPUs (AMD EPYC 9R45).", "Our DFT code, r²SCAN DFPT Γ-point phonons, permittivity and Born charges with their ground state (8 atoms, 363 k-points, further k-points of its own for the field's response): 21 s on 16 vCPUs (AMD EPYC).", "pydefect, finite-size charge corrections: 2 s on 4 vCPUs (Intel Xeon)."]}}